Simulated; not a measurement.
{"formula": "Pt2MnAl", "space_group": "I4/mmm", "property": "orbital make-up of the electronic states", "method": {"name": "r²SCAN, with Löwdin's projections of the states", "program": "our DFT code", "known_error": "In our tests on 61 crystals, our DFT code and VASP agreed within 0.05 eV on a centre and 1 point on a share nine times in ten, but another choice of orbitals often changes a share by 10 to 60% of itself, and typically moves a centre by 0.1 eV, or by 0.3 for an early metal's d and 0.7 for a metal's p."}, "notes": ["Our DFT code projects the states on free atoms' orbitals, made orthogonal by Löwdin's method, and our own script averages over energy, so counts and shares are approximate.", "A shell's centre is the mean energy of the middle 80% of its filled states, over all its element's atoms, and its marks are the means around their 10% and 90% points. Its count includes its share of the bonds, so a formally empty shell has one too.", "Energies are from the Fermi level, and states are counted down to −12 eV, or −17 for Al 3p. A shell may have gaps between its marks, so its centre is a mean and needn't be a level. Weight in a distant band can pull a mark far out, and the centre too.", "Densities of states are of both spins, and are converged to about 5%, except beside narrow peaks and in dips. Those at the Fermi level are averaged over about 0.1 eV, so beside a steep edge they take in its tail.", "The rest of the states lies in shells that aren't named, such as most elements' outer s, or in no orbital, as between the atoms. Most metals' empty p shells aren't projected on, so their neighbours' counts and shares take in part of that weight.", "These states are calculated without spin–orbit coupling, which would split Pt 5d.", "The remaining notes are on the crystal's structure and ground state.", "r²SCAN can give a metal moments that are too large, or that the real one lacks, and can choose the wrong order."], "caution": "The crystal's structure or ground state is in some doubt; see the notes after the results.", "structure": {"cell": {"a": 4.541, "c": 5.687}, "sites": [["Pt", "4d", 0, 0.5, 0.25], ["Mn", "2a", 0, 0, 0], ["Al", "2b", 0, 0, 0.5]], "relaxed_in": "r²SCAN", "starting_structure": "a calculated one from the Materials Project"}, "values": {"filled_shells": {"Pt 5d": {"electrons_per_atom": 9.1, "centre_eV": -4.09, "lower_mark_eV": -6.2, "upper_mark_eV": -1.9}, "Mn 3d": {"electrons_per_atom": 5.5, "centre_eV": -3.49, "lower_mark_eV": -5.7, "upper_mark_eV": -1.6}, "Al 3p": {"electrons_per_atom": 2.4, "centre_eV": -4.68, "lower_mark_eV": -7.7, "upper_mark_eV": -1.0}}, "states_at_the_fermi_level_per_eV_per_atom": 0.26, "mean_states_per_eV_per_atom_in_ranges_from_the_fermi_level": {"−1.5 to 0 eV": 0.36, "−0.3 to 0 eV": 0.24, "0 to 0.3 eV": 0.29, "0 to 1.5 eV": 0.5}, "shares_at_the_fermi_level_percent": {"Pt 5d": 33, "Al 3p": 24, "Mn 3d": 19, "the rest": 24}, "states_at_the_fermi_level_per_eV_per_atom_of_its_element": {"Pt 5d": 0.17, "Mn 3d": 0.2, "Al 3p": 0.25}}, "ground_state": {"method": "r²SCAN", "program": "our DFT code", "energy_above_hull_meV_per_atom": 54, "magnetic_order": "antiferromagnetic", "kind_of_order_is_decided_in_this_method": false}, "notes_on_the_results": {"notes": ["Within 1.5 eV of the Fermi level the density of states, per eV and atom and averaged over about 0.1 eV, is highest (0.74) at +1.40 eV. Within 1.5 eV of the Fermi level it is lowest (0.24) at −0.15 eV.", "The remaining notes are on the crystal's structure and ground state.", "The crystal's relaxation began in space group Fm-3m with 4 atoms in the primitive cell, and didn't keep that symmetry.", "The magnetic order is undecided, since the lowest states are too close to rank with confidence."]}, "run_times": {"this_property": ["Our DFT code, r²SCAN single point with density of states (16 atoms, 7×7×7 k-mesh, 12×12×12 k-mesh for the density of states, spin-polarised): 28 s on 16 vCPUs (AMD EPYC)."]}}